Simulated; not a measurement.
{"formula": "TiOF2", "space_group": "C222_1", "property": "refractive index and optical absorption", "method": {"name": "r²SCAN by independent particles, moved to HSE06's gap, without excitons, local fields, phonons or spin–orbit coupling", "program": "dft", "known_error": "In our tests on 54 crystals with direct gaps over 1.2 eV, it missed the refractive index measured below the gap by 3% on average, while Abbe numbers were about a quarter too high, and absorption near the edge was often only half the measured."}, "notes": ["The onsets share the error of HSE06's gap. In our tests on 35 oxides of early transition metals to which it gave over 4 eV, HSE06's gap was always wider than the measured one, mostly an edge of absorption, by 1.0 eV on average.", "Coordinates of k are in the reciprocal axes of the conventional cell.", "The remaining notes are on the crystal's structure and ground state.", "In a wide-gap oxide of Ti, V, Nb, Ta, Mo or W, the gap in r²SCAN is typically 0 to 15% below the measured edge of absorption, by our tests."], "caution": "The crystal's structure or ground state is in some doubt; see the notes after the results.", "structure": {"cell": {"a": 4.936, "b": 8.914, "c": 9.032}, "sites": [["Ti", "8c", 0.2237, 0.153, 0.3775], ["O", "4a", 0.6994, 0, 0], ["O", "4b", 0, 0.6472, 0.25], ["F", "4b", 0, 0.0221, 0.25], ["F", "4b", 0, 0.2903, 0.25], ["F", "8c", 0.1258, 0.1896, 0.9918]], "relaxed_in": "r²SCAN", "starting_structure": "a calculated one from the Alexandria database"}, "values": {"refractive_index_at_long_wavelengths": 1.88, "electronic_permittivity": 3.53, "refractive_index_at_589_nm": 1.93, "refractive_index_at_589_nm_by_polarisation": {"along a": 1.88, "along b": 1.89, "along c": 2.02}, "birefringence_at_long_wavelengths": 0.12, "birefringence_at_589_nm": 0.138, "abbe_number": 23, "onset_of_direct_absorption_at_1_per_μm_eV": 5.05, "onset_above_band_gap_eV": 0.0, "onset_of_direct_absorption_at_10_per_μm_eV": 5.06, "direct_absorption_at_589_nm_per_μm": 0, "efficiency_of_an_ideal_solar_cell_0.5_μm_thick_by_direct_absorption_percent": 0.0}, "ground_state": {"method": "r²SCAN", "program": "dft", "energy_above_hull_meV_per_atom": 28, "magnetic_order": "none"}, "notes_on_the_results": {"notes": ["Every transition is moved up by 1.21 eV, which makes the least direct gap 5.05 eV, as in HSE06. That is also its band gap, to within 0.02 eV.", "The transition across r²SCAN's least direct gap, at the zone-boundary point k = (0.5, 0.5, 0), is weak: its Kane energy 2|p|²/m is 0.47 eV, as a mean over polarisations (0.00 along a, 0.00 along b and 1.4 along c). No transition at that point up to 3.0 eV higher has a mean Kane energy of 1 eV. But absorption is strong just above that gap, so the transition across the least direct gap doesn't describe the edge.", "Up to 12 eV, the mean ε₂, smoothed by 0.1 eV, has peaks of 7.8 at 5.4 eV, 3.5 at 6.3 eV and 4.5 at 9.7 eV.", "The remaining notes are on the crystal's structure and ground state.", "The crystal's relaxation moved far from the starting structure.", "The crystal's relaxation began in space group P2_1 with 16 atoms in the primitive cell, and ended within 0.03 Å of the higher symmetry of space group C222_1.", "The crystal lies 28 meV per atom above another structure of this formula, one from our own calculations in space group P3_121."]}, "run_times": {"this_property": ["HSE06 single point with band energies (16 atoms, 32 k-points, bands at 4 k-points): 19 s on 16 vCPUs (AMD EPYC).", "r²SCAN single point with independent-particle optics (16 atoms, 108 k-points, 129 bands, k·p interpolation between the k-points): 43 s on 4 vCPUs (AMD EPYC).", "r²SCAN single point with independent-particle optics (16 atoms, 108 k-points, 1 k-point for the optics, 47 empty bands): 18 s on 4 vCPUs (AMD EPYC).", "Together these used 9.1 vCPU-minutes."]}}